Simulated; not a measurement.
{"material": "amorphous Al₆₅Na₃₅ oxide", "family": "silicate glasses and oxynitrides", "design": {"base": "Al", "second": "Na", "second_percent": 35, "third": null, "third_percent": 0, "fourth": null, "fourth_percent": 0, "nitrogen": 0}, "nominal_atomic_percent": {"Al": 30.23, "Na": 16.28, "O": 53.49}, "method": "One cell of this glass, which learned potentials quenched from the melt and DFT then relaxed. One cell's values scatter about the glass's. Springs kept the hot anions from pairing. So fast a quench leaves more disorder than a real glass has, and the composition may really crystallise or unmix. VASP then calculated the cells in r²SCAN+rVV10 at one k-point, without spin. A cell counts as relaxed if no force is over 0.15 eV/Å. A learned potential proposes how the ions follow a strain or a field, and directions in which it slides are pinned. That can leave one cell's modulus a fifth too high. The moduli are Voigt's averages, an upper bound. Neighbours are counted within 1.32 times the cation's usual distance to its three nearest anions, and their means are over the cations. The mean bond length averages each kind of bond's median. The formation energy is from the elements' crystals and molecules, whose runs had their own cutoff and k-meshes, with no correction. The electrons' responses are plain r²SCAN's. The spectrum is of independent electrons on a finer mesh, with the empty bands raised by HSE06's shift. Tauc's line is fitted where α is 30,000 to 200,000 per cm, and no gap is given where it ends well below the cells' lowest transitions. The index is at 633 nm, from ε∞ in a finite field, with that spectrum's dispersion.", "check_against_measurements": {"summary": "Against measurements on dense films and bulk glasses of oxides and oxynitrides, this method's mean error, and its root-mean-square error in a change, were: density 1% low and 5% (45 cases); Young's modulus 18% low and 21% (29 cases); index 1% high and 3% (34 cases); dielectric constant κ 3% low and 37% (76 cases); Tauc gap 13% low and 23% (31 cases, and 1 with no value). Over amorphous materials of all sorts, they were 1% high and 2% for 50 bond lengths, and 1% high and 13% for 53 coordination numbers. No formation energy or thermal conductivity was compared.", "properties": {"density": {"bar": "met", "least_change_taken_as_resolved": "12%"}, "Young's modulus": {"bar": "missed, with an error in a change of 21% (23% among films), against a bar of 11% and 64% for predicting no change", "least_change_taken_as_resolved": "26%"}, "refractive index": {"bar": "missed, with an error in a change of 4.1% among films, against a bar of 3.5% and 19% for predicting no change", "least_change_taken_as_resolved": "7%"}, "dielectric constant κ": {"bar": "missed, with an error in a change of 37% (45% among films), against a bar of 15% and 90% for predicting no change", "least_change_taken_as_resolved": "57%"}, "Tauc gap": {"bar": "missed, with an error in a change of 23%, against a bar of 9% and 39% for predicting no change", "least_change_taken_as_resolved": "26%"}, "mean bond length": {"bar": "missed, with an error in a change of 2.7% among films, against a bar of 2% and 22% for predicting no change", "least_change_taken_as_resolved": "4%"}, "mean coordination number": {"bar": "missed, with an error in a change of 13% (15% among films), against a bar of 10% and 69% for predicting no change", "least_change_taken_as_resolved": "17%"}}}, "atoms_in_the_cell": {"Al": 30, "Na": 16, "O": 53}, "density_g_per_cm3": 2.667, "youngs_modulus_gpa": 74.789, "mean_coordination": 4.435, "mean_bond_length_angstrom": 2.017, "formation_energy_ev_per_atom": -2.915, "static_dielectric_constant": 7.947, "refractive_index": 1.579, "tauc_gap_ev": 5.021, "bulk_modulus_gpa": 49.729, "shear_modulus_gpa": 29.931, "electronic_dielectric_constant": 2.452, "hse06_gap_between_levels_at_gamma_ev": 5.035, "failures": [], "structure_from_the_learned_potential": {"cubic_cell_side_angstrom": 10.81, "positions_angstrom": {"Al": [[10.751, 9.769, 6.484], [8.777, 5.004, 8.389], [8.875, 10.522, 8.258], [4.861, 9.773, 0.95], [10.138, 5.141, 0.668], [10.754, 0.586, 3.477], [0.731, 3.304, 4.552], [6.514, 2.732, 4.785], [5.31, 7.582, 6.767], [2.074, 5.089, 3.38], [5.951, 0.73, 3.031], [0.943, 0.004, 9.366], [1.63, 2.817, 10.669], [6.345, 9.334, 8.913], [5.418, 10.506, 5.829], [1.558, 7.182, 1.002], [1.146, 10.102, 1.471], [5.799, 3.857, 9.343], [7.555, 5.086, 0.589], [6.382, 7.323, 2.01], [2.862, 1.891, 2.512], [2.868, 9.243, 10.197], [8.261, 7.735, 6.966], [3.308, 4.528, 8.405], [6.07, 4.434, 6.625], [6.98, 8.697, 4.355], [4.937, 5.521, 4.442], [2.899, 9.369, 7.203], [0.954, 3.82, 7.654], [6.539, 1.355, 7.714]], "Na": [[1.653, 6.556, 5.89], [9.979, 8.345, 3.084], [8.824, 7.55, 10.159], [9.566, 2.523, 9.761], [0.916, 7.01, 8.868], [5.258, 1.932, 0.438], [4.817, 6.999, 10.064], [8.881, 2.806, 2.403], [3.635, 1.461, 8.256], [9.359, 2.433, 6.287], [3.552, 2.519, 5.493], [8.298, 5.546, 4.116], [3.386, 7.669, 3.045], [2.487, 10.196, 4.293], [4.192, 4.717, 1.119], [8.174, 10.065, 1.173]], "O": [[5.924, 1.535, 6.027], [3.653, 10.579, 6.153], [8.026, 7.609, 5.262], [10.061, 3.887, 7.974], [6.515, 10.448, 4.316], [7.014, 4.587, 8.206], [0.022, 10.39, 4.893], [3.152, 10.241, 0.83], [6.987, 2.107, 3.264], [5.474, 8.654, 5.399], [4.568, 3.823, 7.397], [8.259, 1.295, 7.947], [7.6, 8.352, 2.745], [0.706, 1.396, 10.286], [0.93, 9.551, 10.558], [10.207, 10.489, 2.07], [3.036, 2.582, 0.906], [3.252, 5.919, 4.394], [10.321, 2.201, 3.975], [2.635, 7.545, 10.441], [1.18, 2.903, 6.189], [6.07, 0.116, 1.405], [6.88, 6.691, 0.463], [6.043, 10.446, 7.582], [1.59, 0.653, 2.691], [2.149, 3.194, 8.951], [5.702, 2.097, 9.031], [5.178, 3.844, 4.783], [0.361, 3.801, 0.502], [8.8, 4.962, 1.852], [4.38, 4.888, 9.71], [10.771, 6.738, 0.424], [10.652, 10.791, 8.022], [5.903, 6.054, 3.116], [9.198, 6.612, 7.871], [5.593, 6.037, 6.047], [4.262, 1.167, 3.293], [0.537, 5.033, 4.252], [1.326, 8.741, 6.704], [8.87, 5.016, 10.156], [1.91, 5.323, 7.687], [2.258, 3.257, 3.536], [6.45, 3.828, 0.2], [3.874, 7.991, 7.605], [7.97, 9.725, 9.547], [9.076, 9.305, 6.976], [7.531, 3.775, 5.752], [6.677, 7.874, 7.899], [2.557, 10.279, 8.731], [4.983, 8.322, 1.835], [4.976, 9.31, 10.021], [2.306, 5.836, 1.852], [1.432, 8.501, 2.231]]}}, "structure_relaxed_by_dft": {"cubic_cell_side_angstrom": 10.803, "positions_angstrom": {"Al": [[10.745, 9.768, 6.481], [8.758, 4.989, 8.384], [8.872, 10.513, 8.264], [4.853, 9.776, 0.949], [10.126, 5.141, 0.668], [10.748, 0.587, 3.468], [0.731, 3.306, 4.553], [6.527, 2.736, 4.784], [5.307, 7.577, 6.756], [2.072, 5.086, 3.377], [5.963, 0.738, 3.021], [0.953, 0.007, 9.363], [1.629, 2.813, 10.674], [6.333, 9.323, 8.905], [5.419, 10.506, 5.816], [1.559, 7.182, 0.999], [1.161, 10.102, 1.461], [5.789, 3.853, 9.351], [7.543, 5.078, 0.594], [6.374, 7.319, 2.002], [2.867, 1.887, 2.519], [2.878, 9.237, 10.182], [8.256, 7.725, 6.962], [3.294, 4.526, 8.405], [6.052, 4.427, 6.624], [6.981, 8.697, 4.349], [4.934, 5.519, 4.441], [2.906, 9.375, 7.198], [0.945, 3.817, 7.656], [6.54, 1.353, 7.715]], "Na": [[1.644, 6.547, 5.891], [9.973, 8.344, 3.057], [8.815, 7.528, 10.143], [9.576, 2.518, 9.761], [0.909, 7.028, 8.864], [5.228, 1.923, 0.42], [4.8, 6.989, 10.058], [8.89, 2.816, 2.396], [3.635, 1.481, 8.197], [9.363, 2.413, 6.294], [3.555, 2.515, 5.475], [8.275, 5.55, 4.11], [3.39, 7.657, 3.039], [2.435, 10.135, 4.312], [4.204, 4.705, 1.133], [8.173, 10.06, 1.161]], "O": [[5.938, 1.536, 6.022], [3.654, 10.584, 6.14], [8.021, 7.606, 5.257], [10.043, 3.871, 7.976], [6.523, 10.446, 4.309], [6.994, 4.584, 8.211], [0.019, 10.381, 4.886], [3.147, 10.246, 0.825], [7.003, 2.109, 3.264], [5.469, 8.651, 5.388], [4.539, 3.822, 7.381], [8.258, 1.296, 7.962], [7.592, 8.344, 2.738], [0.715, 1.38, 10.315], [0.94, 9.536, 10.543], [10.211, 10.482, 2.06], [3.037, 2.587, 0.917], [3.249, 5.916, 4.394], [10.316, 2.203, 3.972], [2.638, 7.54, 10.434], [1.182, 2.902, 6.189], [6.07, 0.12, 1.396], [6.863, 6.682, 0.454], [6.045, 10.437, 7.571], [1.6, 0.649, 2.702], [2.139, 3.187, 8.952], [5.688, 2.098, 9.022], [5.189, 3.845, 4.783], [0.352, 3.797, 0.5], [8.79, 4.973, 1.856], [4.369, 4.879, 9.71], [10.763, 6.736, 0.422], [10.65, 10.786, 8.022], [5.888, 6.048, 3.103], [9.186, 6.599, 7.875], [5.593, 6.033, 6.041], [4.278, 1.183, 3.293], [0.541, 5.036, 4.255], [1.337, 8.748, 6.688], [8.857, 5.007, 10.153], [1.891, 5.326, 7.699], [2.259, 3.257, 3.535], [6.438, 3.817, 0.214], [3.879, 7.997, 7.604], [7.958, 9.708, 9.544], [9.076, 9.293, 6.982], [7.533, 3.779, 5.766], [6.672, 7.869, 7.887], [2.565, 10.281, 8.722], [4.978, 8.321, 1.826], [4.962, 9.304, 10.013], [2.306, 5.833, 1.848], [1.441, 8.498, 2.229]]}}, "run_times": ["melt and quench on the learned potential PET-MAD-S 1.6 (with VASP's single points, to correct its pressure), 6 runs (99 to 103 atoms): 2,953 to 6,642 s each on 4 vCPUs (AMD EPYC, Intel Xeon).", "r²SCAN+rVV10 relaxation in VASP, 6 runs (99 to 103 atoms): 349 to 811 s each on 16 vCPUs (AMD EPYC, Intel Xeon).", "r²SCAN response to a field in VASP, 4 runs (99 atoms): 494 to 1,934 s each on 16 vCPUs (AMD EPYC, Intel Xeon).", "r²SCAN+rVV10 force constants in VASP, 4 runs (99 atoms): 808 to 1,198 s each on 16 vCPUs (AMD EPYC, Intel Xeon).", "r²SCAN+rVV10 elastic constants in VASP, 6 runs (99 to 103 atoms): 1,316 to 1,659 s each on 16 vCPUs (AMD EPYC, Intel Xeon).", "HSE06 levels in VASP, 4 runs (99 atoms): 97 to 137 s each on 16 vCPUs (AMD EPYC, Intel Xeon).", "r²SCAN optical spectrum in VASP, 4 runs (99 atoms): 401 to 613 s each on 16 vCPUs (AMD EPYC, Intel Xeon)."]}